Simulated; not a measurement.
{"formula": "CrNi12Ge3", "space_group": "P4/mmm", "property": "magnetic moments under pressure", "method": {"name": "r²SCAN, from cells of slightly less and more volume with the shape and atoms relaxed, at 0 K", "program": "dft", "known_error": "In our tests of r²SCAN on three strongly magnetic metals, the net moment's fall with pressure was within 12% of the measured one in two of them, but three times too small in YFe₂, and in 29 crystals whose d ln m/d ln V was 1 or more, another meta-GGA found no magnetic order in half, and typically differed by a factor of two in the rest."}, "notes": ["The remaining notes are on the crystal's structure and ground state.", "r²SCAN puts the magnetic metals Cr, Fe and Co too low in energy beside many of their compounds, so one that has been made can seem unstable, most of all where that element is among its competing phases.", "r²SCAN can give a metal moments that are too large, or that the real one lacks, and can choose the wrong order."], "caution": "The crystal's structure or ground state is in some doubt; see the notes after the results.", "values": {"log_moment_slope_with_log_volume": 3.09, "hydrostatic_bulk_modulus_GPa": 210}, "structure": {"cell": {"a": 3.532, "c": 14.103}, "sites": [["Cr", "1a", 0, 0, 0], ["Ni", "1c", 0.5, 0.5, 0], ["Ni", "1d", 0.5, 0.5, 0.5], ["Ni", "2h", 0.5, 0.5, 0.2497], ["Ni", "4i", 0, 0.5, 0.1238], ["Ni", "4i", 0, 0.5, 0.3745], ["Ge", "1b", 0, 0, 0.5], ["Ge", "2g", 0, 0, 0.2498]], "relaxed_in": "r²SCAN", "starting_structure": "a calculated one from the Alexandria database"}, "ground_state": {"method": "r²SCAN", "program": "dft", "energy_above_hull_meV_per_atom": 14, "magnetic_order": "ferromagnetic", "kind_of_order_is_decided_in_this_method": false}, "notes_on_the_results": {"notes": ["With 2% less and more volume (steps of 0.02 in ln V), and the shape and atoms relaxed, in the same magnetic order, the pressure changes by +4.42 and −3.99 GPa, which is a bulk modulus of 210 GPa. Each 1% of volume changes a by 0.33% and c by 0.34%.", "The integral of the spin density's size, which is 0.22 μB per atom, changes by −5.73% when squeezed and by +6.63% when stretched, so d ln m/d ln V is 3.09. The net moment changes by +0.005 and −0.012 μB per formula unit.", "The remaining notes are on the crystal's structure and ground state.", "The magnetic order is undecided, since the lowest states are too close to rank with confidence."]}, "run_times": {"this_property": ["r²SCAN relaxation in a fixed cell, 7 runs (16 atoms, 484 k-points, spin-polarised): from 37 s (1 step) to 91 s (3 steps) on 16 vCPUs (Intel Xeon), summing to 7.2 min."]}}